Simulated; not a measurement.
{"formula": "MgZrF6", "space_group": "Fm-3m", "property": "surface energy and band edges", "of": {"face": "(2 1 0)", "termination": "F (out of MgZrF4), with half a plane of F at 0.90 Å, MgZrF3 (out of MgZrF4) at 1.80 Å and 2 F at 2.69 Å beneath it as cut"}, "method": {"name": "r²SCAN on a slab", "program": "dft"}, "notes": ["The cut isn't flat, but goes round some atoms.", "The cut breaks 8.4 Mg–F (1.98 Å) bonds per nm², for the two new faces together.", "The slab is bare and stoichiometric. A learned potential (PET-OMat) chose its cut and starting positions, from which r²SCAN relaxed it.", "The remaining notes are on the crystal's structure and ground state.", "The gap of a halide in r²SCAN is typically 25 to 35% too narrow, by our tests."], "caution": "Some of these results are doubtful; see the notes after them.", "values": {"surface_energy_J_per_m2": null, "ionisation_energy_eV": null, "electron_affinity_eV": null}, "structure": {"cell": {"a": 7.981}, "sites": [["Mg", "4a", 0, 0, 0], ["Zr", "4b", 0.5, 0.5, 0.5], ["F", "24e", 0.2479, 0, 0]], "relaxed_in": "r²SCAN", "starting_structure": "a calculated one from the Materials Project", "slab": {"atoms": 48, "thickness_A": 10.7, "surface_cell": {"a": 7.98, "b": 9.77, "gamma": 114.1}}}, "ground_state": {"method": "r²SCAN", "program": "dft", "energy_above_hull_meV_per_atom": 0, "magnetic_order": "none"}, "notes_on_the_results": {"notes": ["More than 3.5 Å below the face, neighbouring atoms move 1.1 Å against each other as the slab relaxes, so it may no longer be a piece of this crystal. So its figures are unreliable, and none is given as a value."], "on_the_method": {"known_error": "None applies, since it gives no value."}}, "run_times": {"this_property": ["The learned potential PET-OMat, first guess at the structure, which DFT may not use (8 atoms): 12 s on 4 vCPUs (AMD EPYC).", "The learned potential PET-OMat, screening and relaxations of candidate slabs, 2 runs (at most 128 atoms): 2.4 min (1 face) and 14 min (8 faces) on 16 vCPUs (AMD EPYC).", "r²SCAN relaxation in a fixed cell (24 atoms, 9 k-points, cell with vacuum, 5 steps): 20 s on 4 vCPUs (Intel Xeon Platinum 8259CL).", "r²SCAN single point, 2 runs: 8 s (24 atoms, 16 k-points, cell with vacuum) and 9 s (8 atoms, 112 k-points) on 4 vCPUs.", "r²SCAN relaxation in a fixed cell, 2 runs (9 k-points, cell with vacuum): 12 s (40 atoms, 5 steps) and 77 s (48 atoms, 15 steps) on 16 vCPUs (AMD EPYC).", "r²SCAN single point, 3 runs: from 10 s (24 atoms, 9 k-points, cell with vacuum) to 23 s (40 atoms, 16 k-points, cell with vacuum) on 4 vCPUs (AMD EPYC), summing to 43 s.", "r²SCAN single point (48 atoms, 9 k-points, cell with vacuum): 18 s on 16 vCPUs (AMD EPYC).", "r²SCAN single point with band energies (40 atoms, 16 k-points, bands at 17 k-points, cell with vacuum): 20 s on 16 vCPUs (AMD EPYC).", "r²SCAN single point with band energies (8 atoms, 4×4×4 k-mesh, bands at 1 k-point): 4 s on 4 vCPUs (AMD EPYC).", "HSE06 single point (8 atoms, 4×4×4 k-mesh): 6 s on 16 vCPUs (AMD EPYC).", "HSE06 single point (24 atoms, 9 k-points, cell with vacuum): 16 s on 16 vCPUs (AMD EPYC).", "Together these used 5.1 vCPU-hours.", "These runs were for 2 cuts of its faces together."]}}